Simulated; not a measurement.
{"material": "amorphous SiO₂/largely crystalline HfO₂ with an oxide layer of 75% Gd and 25% Ge", "family": "dipole layers between amorphous silica and largely crystalline hafnia", "design": {"dopant": "Ge", "codopant": "Gd", "share": 75}, "added_cations_1e14_per_cm2": {"Gd": 5.44, "Ge": 1.81}, "method": "Learned potentials made this structure. NEP89 quenched the two films, and PET-MAD relaxed them, and then, with every mass set to 25 u, melted the middle of the stack at 5000 K, held it at 3200 K for 4.5 ps, cooled it to 1400 K in 9 ps and then to 100 K, and relaxed it. r²SCAN in VASP at 420 eV (PAW, Γ point, dipole correction) then relaxed it for up to 12 steps, towards 0.12 eV/Å. Atoms tagged 0 stayed where the potentials put them, and those tagged 2 moved as one body. A threshold shift is the vacuum step of a blank, which is the same stack with a layer of HfO₂, less this stack's. The learned potential is poor for open 4f shells, so it melted Y in place of Gd, and only the DFT relaxation tells the two apart. There Gd is trivalent, with its 4f electrons held in the core, so their levels are left out of the gap. Our DFT code has no PAW file of Eu, Gd or Yb with 4f in the core, so VASP calculated these cells. The undoped ones are our DFT code's.", "check_against_measurements": "This method missed its check: for six elements, differences between mean shifts were 0.32 V off, where 0.25 was allowed and predicting no change gives 0.44. That supports a large change's direction, and not its size. The other quantities are unchecked. Measured with Gd alone, in other stacks: about −0.35 V from a cap of unknown dose, though +0.11 V without the gate's silicon overlayer (Caraveo-Frescas et al., Applied Physics Letters, 2012). No measured shift was compared for Ge.", "limits": "There is no silicon channel, gate metal or fixed charge, and the layer was put at the interface by hand. The potentials have no explicit long-range electrostatics. PET-MAD's energies favour large dipoles more than r²SCAN's do, so it probably exaggerates differences between layers. The slab's free faces can set its gap. The melt's height is fixed by an assumed volume for each oxide, which the added thickness mostly repeats.", "note": "This is one small glass. Its step scatters from glass to glass by 0.6 to 1.2 V, depending on the layer, so only the mean of many is a prediction. A state's shares are of its weight inside VASP's PAW spheres, and another division would give other shares.", "zero_of_the_shifts": "The blank only adds HfO₂ to HfO₂, which should shift nothing, yet its vacuum step lies 0.26 ± 0.05 V from that of the stack with no layer, for an unknown cause. So the zero of these shifts is unsure by about that much, and those from the blank were mostly more negative than the measured ones.", "threshold_shift_of_all_cells_V": {"mean": -0.382, "standard_error": 0.074, "cells": 127, "mean_from_the_stack_with_no_layer": -0.122}, "r2SCAN": {"vacuum_step_hafnia_less_silica_eV": -0.964, "slab_gap_eV": 4.096, "highest_filled_state_shares": {"O": 0.93, "Si": 0.0, "Hf": 0.01, "Gd": 0.06, "Ge": 0.0}, "lowest_empty_state_shares": {"O": 0.33, "Si": 0.03, "Hf": 0.21, "Gd": 0.22, "Ge": 0.2}, "threshold_shift_V": -0.877, "largest_force_left_eV_per_angstrom": 0.282, "dopants": {"Gd": {"effective_coordination_number": 5.56, "oxygen_bond_angstrom": 2.325, "share_of_its_oxygens_on_Si": 0.54, "share_of_its_oxygens_on_Hf": 0.46}, "Ge": {"effective_coordination_number": 3.9, "oxygen_bond_angstrom": 1.751, "share_of_its_oxygens_on_Si": 0.5, "share_of_its_oxygens_on_Hf": 0.12}}, "Si_O_Si_bridges": 40, "oxygens_on_one_Si": 16, "O_O_bonds": 0}, "structure_from_the_learned_potentials": {"cell_angstrom": [10.5, 10.5, 29.0], "elements": "O Si O Si O O Si Si O Si O Si O O O O Si O O O O Si Si O O O Si O O O O O Si O O O O Si O O O O Si O O Si Si Si O O O Si O O Si O O O O O O Si Si O O O O O Si Si Si Si O Hf O O Hf O O O Hf Hf O O O Hf O Hf O Hf O O Hf O O O O Hf O O O O O Hf Hf O O Hf Hf O O Hf Hf O Hf O O Hf O O O O O O O O Hf O Hf O Hf O O O O O O Hf O O O Hf Hf Hf O O O O Gd O Ge O O Ge O Gd Gd O Gd Gd Gd O O O O", "tags": "001110000111110001010111100110010101011101101011111100110110000000000011112222222112121111212222121111112121222222222121111222211122121211112111111111111111111111111", "positions_angstrom": [[10.264, 2.8, 5.289], [2.263, 7.018, 6.834], [8.602, 8.121, 14.223], [8.797, 1.29, 10.663], [4.187, 7.956, 10.506], [3.798, 2.827, 8.078], [10.419, 5.594, 7.329], [8.931, 3.667, 5.798], [3.517, 6.931, 5.83], [9.213, 8.997, 15.424], [4.897, 1.2, 9.956], [3.82, 2.376, 9.648], [6.574, 5.596, 9.714], [6.163, 9.49, 10.724], [2.628, 7.058, 8.414], [5.298, 7.05, 7.654], [6.586, 6.3, 8.246], [0.412, 2.603, 16.119], [7.691, 7.498, 8.311], [8.887, 6.582, 10.465], [1.378, 5.684, 6.65], [2.023, 2.622, 16.179], [5.43, 8.291, 11.538], [9.218, 2.664, 9.876], [1.629, 8.842, 10.408], [4.754, 1.205, 6.137], [3.985, 2.627, 6.474], [7.615, 0.747, 9.694], [1.476, 4.124, 11.535], [5.816, 10.239, 8.108], [1.142, 0.468, 5.919], [5.107, 8.655, 13.053], [9.658, 3.0, 8.359], [2.942, 1.466, 15.588], [2.437, 2.69, 5.926], [3.926, 4.908, 12.88], [10.167, 6.987, 8.105], [7.488, 5.952, 11.048], [5.809, 2.999, 12.864], [8.056, 1.597, 12.11], [7.506, 3.908, 5.012], [2.208, 6.426, 10.889], [6.111, 0.158, 9.63], [3.308, 9.922, 7.229], [10.217, 0.447, 10.617], [5.055, 7.336, 6.067], [0.387, 9.709, 9.774], [9.059, 7.481, 9.148], [6.536, 7.075, 11.765], [8.177, 3.162, 14.162], [9.496, 8.924, 9.6], [4.4, 3.422, 12.219], [1.452, 8.335, 6.325], [1.031, 9.946, 8.326], [2.689, 7.647, 9.973], [2.337, 1.978, 10.261], [5.306, 8.948, 5.843], [4.369, 3.603, 10.608], [8.022, 4.815, 12.024], [5.923, 6.235, 5.201], [10.247, 4.506, 8.511], [1.723, 9.815, 6.904], [6.281, 4.722, 5.773], [6.855, 5.044, 7.262], [4.933, 3.802, 5.845], [8.547, 2.899, 7.181], [9.44, 5.187, 6.108], [0.447, 2.175, 7.774], [0.943, 2.064, 6.204], [4.836, 10.209, 6.802], [1.785, 2.501, 11.748], [7.125, 2.127, 13.368], [2.217, 5.064, 18.375], [0.537, 9.047, 18.388], [0.629, 6.304, 23.925], [0.623, 8.746, 23.987], [9.378, 2.358, 23.564], [2.374, 6.354, 21.966], [4.124, 6.303, 23.923], [2.375, 1.106, 21.982], [2.374, 7.6, 23.555], [4.025, 3.961, 18.286], [2.152, 10.256, 18.258], [9.375, 9.078, 22.173], [4.943, 9.074, 16.184], [5.877, 2.358, 23.564], [4.162, 10.495, 20.369], [5.821, 1.2, 19.887], [7.724, 3.699, 16.688], [2.371, 6.526, 19.795], [5.872, 6.358, 21.966], [2.349, 4.186, 15.739], [0.628, 4.941, 22.448], [2.375, 3.824, 22.167], [7.626, 8.746, 23.988], [0.626, 3.503, 23.983], [7.633, 10.37, 20.255], [9.375, 7.602, 23.557], [7.533, 2.441, 19.947], [3.982, 5.165, 20.316], [9.108, 8.158, 18.884], [5.948, 4.446, 18.88], [9.588, 5.221, 18.337], [9.556, 6.54, 19.904], [4.125, 10.193, 22.464], [0.527, 10.366, 20.267], [9.378, 6.354, 21.97], [0.649, 3.785, 18.732], [7.627, 10.194, 22.467], [5.877, 3.829, 22.169], [7.627, 1.061, 23.941], [2.376, 2.356, 23.565], [0.625, 10.193, 22.465], [9.379, 3.824, 22.165], [7.629, 4.94, 22.446], [0.629, 1.059, 23.941], [4.124, 8.744, 23.985], [9.416, 1.199, 19.856], [4.127, 1.058, 23.94], [6.613, 1.128, 14.525], [4.188, 2.362, 19.545], [0.614, 5.121, 20.352], [9.441, 2.647, 18.377], [5.877, 9.082, 22.177], [7.629, 3.503, 23.979], [5.876, 1.11, 21.982], [5.875, 7.6, 23.555], [4.0, 7.588, 19.389], [7.529, 9.345, 18.322], [10.39, 8.268, 16.343], [4.125, 4.94, 22.448], [2.374, 9.079, 22.174], [7.727, 5.512, 20.245], [9.376, 1.105, 21.984], [3.17, 6.856, 15.487], [7.624, 6.306, 23.919], [0.778, 2.355, 20.084], [2.444, 1.03, 19.721], [1.891, 7.556, 17.768], [6.475, 7.75, 18.694], [4.125, 3.501, 23.981], [7.87, 4.004, 18.696], [3.854, 7.748, 17.2], [5.666, 6.3, 19.743], [0.759, 7.721, 20.022], [3.19, 2.417, 12.637], [6.563, 5.726, 14.965], [2.25, 2.599, 17.902], [6.492, 8.081, 14.618], [7.791, 9.125, 16.348], [2.292, 5.482, 12.293], [6.203, 0.516, 18.023], [0.438, 2.181, 12.523], [7.935, 4.677, 15.244], [4.637, 5.916, 17.418], [4.954, 0.88, 16.046], [9.078, 1.614, 16.246], [9.556, 5.218, 14.974], [4.37, 5.001, 15.324], [1.039, 6.317, 15.732], [9.937, 4.191, 12.877], [1.141, 5.84, 13.519], [4.784, 3.192, 16.626], [9.399, 0.084, 18.109], [9.663, 10.493, 15.099]]}, "structure_after_r2SCAN": {"cell_angstrom": [10.5, 10.5, 29.0], "elements": "O Si O Si O O Si Si O Si O Si O O O O Si O O O O Si Si O O O Si O O O O O Si O O O O Si O O O O Si O O Si Si Si O O O Si O O Si O O O O O O Si Si O O O O O Si Si Si Si O Hf O O Hf O O O Hf Hf O O O Hf O Hf O Hf O O Hf O O O O Hf O O O O O Hf Hf O O Hf Hf O O Hf Hf O Hf O O Hf O O O O O O O O Hf O Hf O Hf O O O O O O Hf O O O Hf Hf Hf O O O O Gd O Ge O O Ge O Gd Gd O Gd Gd Gd O O O O", "tags": "001110000111110001010111100110010101011101101011111100110110000000000011112222222112121111212222121111112121222222222121111222211122121211112111111111111111111111111", "positions_angstrom": [[10.264, 2.8, 5.289], [2.263, 7.018, 6.834], [8.584, 7.602, 13.832], [8.849, 1.23, 10.549], [4.249, 8.178, 10.355], [3.798, 2.827, 8.078], [10.419, 5.594, 7.329], [8.931, 3.667, 5.798], [3.517, 6.931, 5.83], [9.203, 8.44, 15.053], [5.007, 1.192, 9.967], [3.88, 2.309, 9.611], [6.485, 5.642, 9.719], [6.357, 9.506, 10.672], [2.628, 7.058, 8.414], [5.298, 7.05, 7.654], [6.586, 6.3, 8.246], [0.254, 2.21, 15.997], [7.691, 7.498, 8.311], [8.813, 6.547, 10.467], [1.378, 5.684, 6.65], [1.89, 2.073, 15.801], [5.432, 8.431, 11.465], [9.248, 2.678, 9.891], [1.633, 8.778, 10.401], [4.754, 1.205, 6.137], [3.985, 2.627, 6.474], [7.729, 0.741, 9.481], [1.593, 4.056, 11.327], [5.816, 10.239, 8.108], [1.142, 0.468, 5.919], [5.085, 8.863, 12.959], [9.658, 3.0, 8.359], [2.694, 0.847, 15.186], [2.437, 2.69, 5.926], [4.011, 4.787, 12.79], [10.167, 6.987, 8.105], [7.387, 5.968, 11.056], [5.797, 2.807, 12.84], [8.009, 1.396, 11.932], [7.506, 3.908, 5.012], [2.516, 6.439, 10.94], [6.22, 0.173, 9.581], [3.308, 9.922, 7.229], [10.281, 0.441, 10.552], [5.055, 7.336, 6.067], [0.417, 9.662, 9.77], [9.053, 7.46, 9.16], [6.423, 7.102, 11.789], [8.241, 2.926, 13.908], [9.521, 8.877, 9.656], [4.449, 3.317, 12.123], [1.452, 8.335, 6.325], [1.031, 9.946, 8.326], [2.762, 7.667, 9.952], [2.408, 1.851, 10.194], [5.306, 8.948, 5.843], [4.429, 3.556, 10.531], [7.851, 4.798, 12.012], [5.923, 6.235, 5.201], [10.247, 4.506, 8.511], [1.723, 9.815, 6.904], [6.281, 4.722, 5.773], [6.855, 5.044, 7.262], [4.933, 3.802, 5.845], [8.547, 2.899, 7.181], [9.44, 5.187, 6.108], [0.447, 2.175, 7.774], [0.943, 2.064, 6.204], [4.836, 10.209, 6.802], [1.824, 2.436, 11.643], [7.143, 1.911, 13.208], [1.889, 4.486, 17.848], [0.325, 8.449, 18.019], [0.372, 5.611, 23.464], [0.366, 8.053, 23.526], [9.121, 1.665, 23.103], [2.117, 5.66, 21.506], [3.867, 5.61, 23.463], [2.118, 0.413, 21.522], [2.117, 6.906, 23.095], [3.766, 3.292, 17.979], [1.87, 9.709, 17.835], [9.118, 8.385, 21.713], [4.91, 8.565, 15.944], [5.62, 1.665, 23.104], [3.934, 9.823, 19.905], [5.599, 0.556, 19.46], [7.462, 3.227, 16.358], [2.129, 5.868, 19.357], [5.615, 5.664, 21.505], [2.339, 3.589, 15.329], [0.37, 4.248, 21.988], [2.118, 3.131, 21.706], [7.369, 8.053, 23.528], [0.369, 2.81, 23.522], [7.363, 9.663, 19.806], [9.118, 6.909, 23.096], [7.324, 1.751, 19.617], [3.702, 4.466, 19.863], [8.788, 7.482, 18.464], [5.704, 3.649, 18.617], [9.331, 4.553, 17.922], [9.322, 5.871, 19.457], [3.868, 9.499, 22.004], [0.271, 9.675, 19.857], [9.121, 5.661, 21.509], [0.377, 3.089, 18.199], [7.37, 9.501, 22.006], [5.62, 3.135, 21.709], [7.37, 0.368, 23.481], [2.119, 1.663, 23.104], [0.368, 9.5, 22.005], [9.122, 3.131, 21.704], [7.372, 4.247, 21.985], [0.372, 0.366, 23.48], [3.867, 8.051, 23.524], [9.17, 0.535, 19.431], [3.87, 0.365, 23.479], [6.736, 0.857, 14.351], [3.944, 1.694, 19.215], [0.379, 4.432, 19.896], [9.131, 1.985, 17.979], [5.62, 8.389, 21.716], [7.372, 2.81, 23.519], [5.619, 0.417, 21.522], [5.618, 6.907, 23.095], [3.809, 6.928, 19.217], [7.28, 8.709, 17.882], [10.299, 7.702, 16.059], [3.868, 4.247, 21.987], [2.118, 8.386, 21.713], [7.466, 4.909, 19.781], [9.119, 0.412, 21.523], [3.325, 6.322, 15.312], [7.367, 5.612, 23.459], [0.52, 1.665, 19.572], [2.228, 0.408, 19.314], [1.911, 7.069, 17.473], [6.059, 7.147, 18.103], [3.868, 2.808, 23.52], [7.614, 3.336, 18.36], [3.925, 7.224, 17.035], [5.419, 5.606, 19.29], [0.499, 7.034, 19.542], [3.223, 2.337, 12.544], [6.584, 5.366, 14.802], [2.124, 1.991, 17.532], [6.427, 7.613, 14.28], [7.739, 8.625, 15.922], [2.37, 5.356, 12.229], [6.049, -0.042, 17.604], [0.466, 2.166, 12.418], [7.962, 4.327, 15.088], [4.468, 5.244, 17.306], [4.795, 0.319, 15.566], [8.867, 1.02, 15.829], [9.59, 4.864, 14.851], [4.478, 4.43, 15.153], [1.156, 5.732, 15.679], [9.912, 4.178, 12.642], [1.152, 5.653, 13.396], [4.618, 2.522, 16.355], [9.182, -0.566, 17.718], [9.716, 9.93, 14.757]]}, "run_times": ["melt and quench of 2 cells with the learned potential PET-MAD, 64 runs (165 atoms): 3,140 to 6,475 s each on 4 vCPUs (AMD EPYC, Intel Xeon).", "r²SCAN relaxation in VASP, 128 runs (165 atoms): 1,196 to 7,557 s each on 16 vCPUs (AMD EPYC, Intel Xeon).", "HSE06 single point in VASP, 4 runs (165 atoms): 1,632 to 2,377 s each on 16 vCPUs (AMD EPYC)."]}